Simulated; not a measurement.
{"formula": "VMoIrPt", "space_group": "Pmmm", "property": "electric field gradients and quadrupole couplings", "method": {"name": "r²SCAN", "program": "dft", "known_error": "These runs use's own PAW data, which differ from the ground state's."}, "notes": ["The gradients are for atoms at rest. Vzz is the tensor's principal value of largest size. A coupling is the size of eQVzz/h, for the isotope's tabulated quadrupole moment Q (Stone, IAEA, INDC(NDS)-0833, 2021).", "Spin–orbit coupling is left out, which can move the gradients at and beside Ir and Pt. In our tests it moved some heavy elements' by next to nothing, and Bi's in Bi₂Se₃ by over half.", "We haven't compared a gradient at Pt with measurement, so the known error doesn't cover it."], "caution": "Some of these results are doubtful; see the notes after them.", "values": {"sites": {"V": {"Vzz_1e21_V_per_m2": 2.35, "asymmetry": 0.42, "isotope": "51V", "quadrupole_coupling_size_MHz": 2.96, "highest_NQR_line_MHz": 0.623}, "Mo": {"Vzz_1e21_V_per_m2": 1.14, "asymmetry": 0.82, "isotope": "95Mo", "quadrupole_coupling_size_MHz": 0.608, "highest_NQR_line_MHz": 0.166}, "Ir": {"Vzz_1e21_V_per_m2": -3.2, "asymmetry": 0.64, "Vzz_axis": "along c", "isotope": "191Ir", "quadrupole_coupling_size_MHz": 63.2, "highest_NQR_line_MHz": 33.7}, "Pt": {"Vzz_1e21_V_per_m2": 2.44, "asymmetry": 0.73}}}, "structure": {"cell": {"a": 3.823, "b": 3.859, "c": 3.896}, "sites": [["V", "1a", 0, 0, 0], ["Mo", "1f", 0.5, 0.5, 0], ["Ir", "1g", 0, 0.5, 0.5], ["Pt", "1d", 0.5, 0, 0.5]], "relaxed_in": "r²SCAN", "starting_structure": "a calculated one from the Alexandria database"}, "ground_state": {"method": "r²SCAN", "program": "dft", "energy_above_hull_meV_per_atom": 51, "magnetic_order": "none"}, "notes_on_the_results": {"notes": ["By Löwdin's projections in the DFT code, Ir's d orbitals hold 7.91 electrons, and dxy + dx²−y² − (dxz + dyz)/2 − dz² is 0.00, with z along the axis of Vzz. These counts move charge from anions to cations, so they compare only between sites with like neighbours, and to about 0.03 electron. A positive imbalance makes Vzz more positive, but uneven p orbitals, which aren't counted, often outweigh it.", "The gradient at Pt is what is left of large parts that cancel.", "The gradient at Ir is less sure than the known error says.", "At V, Mo and Pt, a coarser mesh of k-points may change the gradient by up to a quarter, or by 0.04 × 10²¹ V/m² where it is small.", "Where the asymmetry is near 1, Vzz's sign and axis say little."]}, "run_times": {"this_property": ["r²SCAN single point with electric field gradients (4 atoms, 17,640 k-points): 2.0 min on 4 vCPUs (Intel Xeon).", "r²SCAN single point with electric field gradients on a coarser k-mesh as a check (4 atoms, 6,750 k-points): 31 s on 4 vCPUs (Intel Xeon).", "r²SCAN single point (4 atoms, 3,456 k-points): 38 s on 4 vCPUs (AMD EPYC).", "Together these used 13 vCPU-minutes."]}}